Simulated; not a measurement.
{"formula": "Sr2HoReO6", "space_group": "Fm-3m", "property": "optical response and colour of a metal", "method": {"name": "r²SCAN", "program": "our DFT code", "known_error": "In our tests on 21 metals, its reflectance near 633 nm missed the measured one by 4 percentage points in the median, but by 19 to 28 in copper, TiN and AuAl₂, and in an earlier test by 38 in VN."}, "notes": ["The spectrum is that of independent particles, without local fields or spin–orbit coupling. The free electrons' damping isn't calculated, but taken as 0.1 eV. The transitions between bands are smeared by 0.1 eV, and their lifetimes, which would smooth peaks and dips, are left out.", "A reflectance is a flat surface's at normal incidence, and the colour is that of its mirror reflection in daylight. They and ε are means over polarisations. The film is free-standing and has that mean ε, and the sunlight is AM1.5G. The sphere is far smaller than the wavelength, and a value for a range is a mean over photon energy.", "These are the figures of the magnetic order that is given, and can change much with that order. The plasma energy and colour can be far off if the moments are false. The 4f electrons of Ho are held in the core, so every transition from or to them is missing.", "The lowest plasmon is taken as the first energy at which ε₁ rises through zero with an ε₂ under 2, or under 5 if that zero is sharp. The strongest peak of energy loss can lie far higher.", "The remaining notes are on the crystal's structure and ground state.", "Ho is calculated as trivalent, with its 4f electrons held in the core, so their moment and levels are left out. Its PAW file is pslibrary's, regenerated with an added f projector that was set by agreement with VASP.", "Without a U, r²SCAN can turn an insulating oxide or halide with moments into a metal.", "The ground state's values with spin–orbit coupling are our DFT code's without it, plus the changes that VASP finds in r²SCAN, since our DFT code can't add it with our PAW files that hold 4f electrons in the core.", "The magnetic orders were compared without spin–orbit coupling, which is strong on Re, and can change which is lowest.", "r²SCAN can give a metal moments that are too large, or that the real one lacks, and can choose the wrong order."], "values": {"unscreened_plasma_energy_of_free_electrons_eV": 2.03, "lowest_plasmon_eV": 1.04, "interband_onset_eV": null, "width_of_clear_window_above_plasmon_eV": 2.64, "reflectance_percent": {"450 nm": 13, "550 nm": 11, "633 nm": 9, "650 nm": 9}, "permittivity_at_633_nm": {"ε1": 3.5, "ε2": 0.05}, "interband_ε2": {"0.5 eV": 1.1, "0.75 eV": 0.25, "1 eV": 0.08, "1.25 eV": 0.01, "1.5 eV": 0.0, "2 eV": 0.0, "3 eV": 0.01, "5 eV": 4.9}, "colour_CIELAB": {"L*": 39, "a*": -1, "b*": -6, "C*": 7}, "sunlight_absorbed_by_an_opaque_piece_percent": 81, "daylight_through_a_10_nm_film_percent": 97, "absorption_of_a_small_sphere_in_water_um2_per_um3": {"400 to 700 nm": 0.15, "700 to 1350 nm": 1.9}, "mean_interband_ε2_from_800_to_2500_nm": 0.18}, "structure": {"cell": {"a": 8.247}, "sites": [["Sr", "8c", 0.25, 0.25, 0.25], ["Ho", "4a", 0, 0, 0], ["Re", "4b", 0.5, 0.5, 0.5], ["O", "24e", 0.2639, 0, 0]], "relaxed_in": "r²SCAN", "starting_structure": "a calculated one from the Materials Project"}, "ground_state": {"method": "r²SCAN", "program": "our DFT code", "energy_above_hull_meV_per_atom": 52, "magnetic_order_without_4f_moments": "ferromagnetic"}, "notes_on_the_results": {"notes": ["With the transitions between bands, the lowest plasmon lies at 1.04 eV, where the mean ε₁ rises through zero and ε₂, with the free electrons' part, is 0.42.", "Up to 8 eV, the mean ε₂ of the transitions between bands has a local peak of 5.1 at 4.9 eV. It is already over 1 at 0.3 eV, the lowest energy that is looked at, so no onset is given. But it falls under 1 higher up. Counting only energies below 5 eV, it stays there longest from 0.52 eV, and that stretch ends at 3.68 eV. It stays under 1 from the plasmon up to 3.68 eV, which is a clear window of 2.64 eV.", "Between 0.5 and 5 eV, a small sphere of it in water absorbs with its most prominent peak at 0.79 eV, where its cross-section for each volume is 81 μm² per μm³ and ε is −3.4 + 1.0i. The sphere's plasmon needs ε₁ near −3.5 and a small ε₂.", "The remaining notes are on the crystal's structure and ground state.", "Spin–orbit coupling takes the ground state's density of states at the Fermi level from 0.34 to 0.26 per eV per atom."]}, "run_times": {"this_property": ["Our DFT code, r²SCAN single point with independent-particle optics (10 atoms, 600 k-points, 64 empty bands, spin-polarised): 46 min on 4 vCPUs (AMD EPYC)."]}}